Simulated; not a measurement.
{"formula": "SeO2", "space_group": "P4_2/mbc", "property": "relaxed structure and ground state", "method": {"name": "AM05", "program": "VASP 6.6.1", "in_general": "The crystal is relaxed with density functional theory in VASP, a plane-wave PAW code, using AM05, a GGA functional, with spin. DFT starts from a learned potential's guess (PET-MAD or PET-OMat) where that lies near the starting structure, and from the starting structure too where the guess goes far. A few collinear magnetic orders are tried wherever a moment survives, and the relaxation keeps the starting symmetry unless such an order lowers it. All this is at 0 K, for perfectly ordered crystals, without zero-point energy, spin–orbit coupling, a Hubbard U or long-range dispersion forces. VASP gives the energies, forces and stresses, and our own optimiser moves the atoms and the cell, with the stress corrected for the finite cutoff."}, "values": {"volume_Å3_per_atom": 15.83, "density_g_per_cm3": 3.88, "band_gap_eV": 3.45, "least_direct_gap_eV": 3.83, "magnetic_order": "none"}, "structure": {"cell": {"a": 8.606, "c": 5.13}, "sites": [["Se", "8h", 0.1345, 0.2101, 0], ["O", "8g", 0.3596, 0.8596, 0.25], ["O", "8h", 0.0534, 0.8212, 0]], "relaxed_in": "AM05", "starting_structure": "a measured one from the Crystallography Open Database", "before_relaxation": {"space_group": "P4_2/mbc", "cell": {"a": 8.362, "c": 5.061}, "sites": [["Se", "8h", 0.1337, 0.2102, 0], ["O", "8g", 0.362, 0.862, 0.25], ["O", "8h", 0.0571, 0.8249, 0]]}}, "measured": ["Measured at 286 K: a = 8.362 Å and c = 5.061 Å (Ståhl et al., Zeitschrift für Kristallographie 202, 99, 1992; COD 9008418). The relaxed volume is 7.4% larger. In the measured cell, the relaxed fractional coordinates put every atom within 0.05 Å of its measured place."], "notes_on_the_results": {"notes": ["Relaxed SeO₂: space group P4_2/mbc, 24 atoms in the primitive cell, 15.83 Å³ per atom, 3.88 g/cm³", "Neighbours: Se has 3 O (1 at 1.64 and 2 at 1.82 Å) [SeO₃ trigonal pyramid]. O1 has 2 Se at 1.82 Å (122° apart). O2 has 1 Se at 1.64 Å.", "The strongest bonds, judged by their lengths, form chains, and the shortest contact between those is Se–O at 2.85 Å.", "Elemental O couldn't be calculated in AM05, so there is no formation energy.", "Magnetism: no moments survive from a start with parallel spins.", "Band gap (AM05): 3.45 eV, indirect, from Z to M. The least direct gap is 3.83 eV, at a point near k = (0.42, 0.42, 0). Here k is in the reciprocal axes of the conventional cell."]}, "run_times": {"this_calculation": ["VASP, AM05 single point (24 atoms, 16 k-points, spin-polarised, light settings): 10 min on 32 vCPUs (Intel Xeon).", "The learned potential PET-OMat, finite-difference Hessian to precondition DFT's relaxation, 2 runs (24 atoms): 10 s each on 4 vCPUs (AMD EPYC).", "VASP, AM05 relaxation, 2 runs (24 atoms): 99 s (16 k-points, 4 steps) and 6.8 min (54 k-points, 3 steps) on 32 vCPUs.", "VASP, AM05 single point with band energies (24 atoms, 24 k-points, bands at 32 k-points): 79 s on 32 vCPUs (Intel Xeon).", "Together these used 11 vCPU-hours."]}}